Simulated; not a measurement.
{"formula": "MgIn2Se2S2", "space_group": "R-3m", "property": "one free layer's structure and bands, and the energy to peel it off the crystal", "method": {"name": "r²SCAN+rVV10, with HSE06 for the gap that is marked so", "program": "dft", "known_error": "In our tests its exfoliation energies lay within the wide scatter of measurements for three crystals and 35% under the one measurement for a fourth, the gaps of 11 monolayers were on average a fifth narrower than tunnelling spectra give on a substrate (which itself narrows them), and the ionisation energies of three dichalcogenides were within 0.15 eV of the usual values on a substrate, so that with the narrow gaps their affinities came out 0.4 to 0.6 eV too large, while wide-gap BN's ionisation energy was 1.5 eV too small. Those tests were all without HSE06."}, "notes": ["The layer's values leave out spin–orbit coupling.", "The shortest contact between the crystal's layers is Se–Se.", "The layer was relaxed with about 14 Å of vacuum between its images, keeping its symmetry, and wasn't tested for distortions or unstable vibrations. Its cell is converged to about 0.3% by its stress, with any steps made between relaxations in fixed cells.", "The space group and the ground state are the bulk crystal's, as are the sizes of the errors in the later notes, though their warnings about the method hold for the layer too.", "The remaining notes are on the crystal's structure and ground state.", "The gap in r²SCAN+rVV10 is typically 20 to 30% too narrow, by our tests."], "caution": "Some of these results are doubtful; see the notes after them.", "values": {"exfoliation_energy_meV_per_Å2": 15.6, "exfoliation_energy_meV_per_atom": 31, "layer_band_gap_eV": 1.98, "layer_gap_is_direct": null, "layer_least_direct_gap_eV": 1.98, "layer_least_direct_gap_at": "Γ", "layer_band_gap_hse06_eV": 2.49, "layer_ionisation_energy_eV": 6.01, "layer_electron_affinity_eV": 4.03, "layer_magnetic_order": "none", "layer_thickness_between_outermost_nuclei_Å": 9.81, "layer_strain_when_freed_percent": 0.0, "layer_spacing_in_the_crystal_Å": 12.98, "shortest_contact_between_layers_Å": 3.92}, "structure": {"free_layer": {"layer_group_in_its_standard_setting": "p-3m1", "cell": {"a": 3.986, "b": 3.986, "gamma": 120.0}, "columns": ["element", "x", "y", "height_Å"], "atoms": [["Mg", 0.0, 0.0, 0.0], ["In", 0.3333, 0.6667, -3.646], ["In", 0.6667, 0.3333, 3.646], ["Se", 0.0, 0.0, -4.904], ["Se", 0.0, 0.0, 4.904], ["S", 0.3333, 0.6667, -1.266], ["S", 0.6667, 0.3333, 1.266]], "relaxed_in": "r²SCAN+rVV10"}, "bulk_crystal": {"cell": {"a": 3.986, "c": 38.939}, "sites": [["Mg", "3a", 0, 0, 0], ["In", "6c", 0, 0, 0.2397], ["Se", "6c", 0, 0, 0.1259], ["S", "6c", 0, 0, 0.3009]], "relaxed_in": "r²SCAN+rVV10", "starting_structure": "a calculated one, made by putting other elements into a structure from the Materials Project or the Crystallography Open Database and relaxing it with the learned potential PET-OMat"}}, "ground_state": {"method": "r²SCAN+rVV10", "program": "dft", "energy_above_hull_meV_per_atom": 9, "magnetic_order": "none"}, "notes_on_the_results": {"notes": ["The layer's gap comes out indirect, with its valence top at a point 0.2 of the way from Γ to M and its conduction bottom at Γ, but by under 0.1 eV, too little for the method to settle.", "In HSE06, by the DFT code, at the same positions and without spin–orbit coupling, the layer's gap is 2.49 eV, direct or nearly so. The crystal's gap in HSE06 is 2.13 eV."]}, "run_times": {"this_property": ["r²SCAN+rVV10 single point, 6 runs (7 atoms): from 5 s to 15 s (both of those: 108 k-points) on 4 vCPUs (AMD EPYC), summing to 54 s.", "r²SCAN+rVV10 relaxation in a fixed cell, 2 runs (7 atoms, 36 k-points, cell with vacuum): 9 s (4 steps) and 14 s (5 steps) on 4 vCPUs (AMD EPYC).", "r²SCAN+rVV10 single point with band energies, 6 runs (7 atoms, 36 k-points, cell with vacuum): from 9 s (bands at 6 k-points) to 13 s (bands at 50 k-points) on 4 vCPUs (AMD EPYC), summing to 66 s.", "HSE06 single point with band energies, 2 runs (7 atoms, bands at 1 k-point): 16 s (36 k-points, cell with vacuum) and 17 s (64 k-points) on 16 vCPUs (AMD EPYC).", "Together these used 18 vCPU-minutes."]}}